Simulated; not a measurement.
{"property": "capture of carriers at a defect's level", "host": "bixbyite In₂O₃", "formula": "In2O3", "space_group": "Ia-3", "defect": "N on a site of O", "symbol": "N_O", "level": "(+3/+2)", "series": ["Capture at the levels of N_O in bixbyite In₂O₃", "Capture at the (+3/+2) level of N_O in bixbyite In₂O₃, alone and with a neighbouring defect", "Capture at the (+3/+2) level of defects on a site of O in bixbyite In₂O₃", "Capture at the (+3/+2) level of N on an anion's site, in several hosts"], "method": "Every value is calculated by DFT, and not measured, in our plane-wave PAW DFT code. Each is under its method's name: the screened hybrid HSE06; DD-r²SCAN, which is r²SCAN with a share of 1/ε∞ = 0.232 of unscreened exact exchange; the middle-range hybrid HISS; or plain r²SCAN, whose gap is too narrow. The cell has 160 sites, on r²SCAN's lattice, with one mean-value k-point and smooth cutoffs centred on 510 eV (HSE06 and HISS) and 540 eV (DD-r²SCAN and r²SCAN). Each charge's start came from a search of many sites, shapes and spins in r²SCAN and HSE06, on an earlier build. HSE06 relaxed those starts. To find two states that a downhill path joins, one charge's structure is then given the other charge and relaxed. Each method relaxed both states at those spins, and followed each along the line through the minima, with closed shells kept unpolarised. Lower electronic states were searched for at both minima's structures, and not at the other points. The points take a looser SCF tolerance than the default, which moved a test's energy by under 0.2 meV. Where the carrier leaves its orbital on the defect, the difference of the two curves is extended as a straight line. Levels have Kumagai and Oba's correction (Phys. Rev. B 89, 195205), and count from that method's own band edges. The ions beyond the cell are added, as a second vibration that a point charge displaces, to the relaxation energies, Huang–Rhys factors, light, barriers and cross-sections. Cross-sections follow Alkauskas, Yan and Van de Walle (Phys. Rev. B 90, 075202), on each method's anharmonic curves. All take HSE06's electron–phonon coupling with the bands within 26 meV of the edge, uncorrected for the cell's charge, and a point charge's Sommerfeld factor at HSE06's harmonic mean mass. That analysis is by our own code. There is no spin–orbit coupling, dispersion term, vibrational entropy or narrowing of the gap by vibrations.", "lab_check": {"result": "This kind missed most of the marks that were set before it was compared with measurements. Only its levels passed. The figures are HSE06's, mostly for Si, Ge and GaN, and no gate oxide or silicon nitride was checked.", "levels": "Passed in HSE06 and DD-r²SCAN, and missed in the other two. 55 of 57 were found, and missed by 0.13 eV on average (10% of the gap), and by up to 0.67. DD-r²SCAN's missed by 0.13, HISS's by 0.18 and r²SCAN's by 0.28. Differences within a host missed by 0.14 eV, which is 90% of their mean size, though those over 0.2 eV had the right sign in 93% of pairs. The only three in oxides (Ga₂O₃ and ZnO) were all about 0.4 eV too shallow (34 to 71% of their depth). HSE06's gaps of GaN and AlN are 8% too narrow, and the other hybrids' 5 to 16% too wide. Oxides' gaps may be further off.", "relaxation_energies": "Missed. 20 were too large by 0.17 eV on average (53% of the measured mean), as an offset and not a factor, and the other hybrids' were larger still. In GaN about 0.07 eV of that comes from how the measured ones are defined. Changes within a host were good to 28%, and those over 0.1 eV had the right sign in 96% of pairs. Ten phonon energies were 37% too low, largely as they leave out the ions beyond the cell.", "light": "Missed. All 16 energies were too low, by 0.45 eV on average (17%; DD-r²SCAN's missed by 12% and HISS's by 11%) and by up to 1.3 in ZnO, though changes over 0.2 eV within a host all had the right sign. Ten widths in GaN were within 11% on average, but their order was unreliable.", "cross_sections": "Missed badly. 30 of 44 got a value. The 16 that release under three times their relaxation energy were off by a median factor of 10, and by up to 10⁵. The other 14 were off by a median factor of about 6,000, and by up to 10¹⁰ or more, nearly all too low, as were all 7 at attractive centres.", "barriers": "Missed. The cross-sections' own had a value for only 11, which missed by 0.02 eV on average, or as much as their size. Of the 16 classical barriers on the curves, 8 were under 0.1 eV, and the rest were 0.12 to 2.3 eV. So a high barrier or a small cross-section here doesn't show that the real capture is slow."}, "known_error": "A random sample, of 69 levels of 25 defects, was repeated in HSE06 in a cell about twice as large, at one k-point. In gaps over 2 eV the levels moved by 0.3% of the gap on average, the relaxation energies by 1.5% of their mean and the barriers by 5% of theirs. In narrower gaps those were 1.3%, 7% and 27%, the last mostly in a few cases. Cross-sections typically moved under twofold, but at worst by over 10⁵ (in Ge). By the later, fuller set of those repeats, about one in nine distances between the minima, and one in seven Huang–Rhys factors, moved by 10% or more. Searching 26 crossings in all coordinates changed their barriers by about 20% of their mean, and lowered 5 by over 0.1 eV. In a small cell, VASP's HSE06 repeated 172 sums of the two relaxation energies to 0.3% of their mean in the wider gaps, and to 0.5% in the narrower. In one more it ended in another electronic state, and was 55% higher. A barrier that rests on an extended curve is rough. Searching 61 defects again, with three times the random moves, found a lower state at 7 of their 183 stable charges (4%).", "definitions": "Q is the mass-weighted distance along the straight line from the higher charge's minimum (x = 0) to the lower's (x = 1). A charge's relaxation energy is its energy at the other's structure above its own minimum. Its phonon energy is from the cell's curvature along Q about that minimum, and its Huang–Rhys factor counts the phonons in its relaxation. A barrier on the curves is the least classical energy at which the two states meet, with the carrier at its band's edge. Tunnelling or a crossing off the line can make a real activation energy far lower, and a repulsive centre's field adds to it. Marcus's is (released − λ)²/4λ, for the mean relaxation energy λ, where the two are within twofold. A capture is inverted if it releases more than the final charge's relaxation energy. Light's energies are vertical ones, between the level and that band's edge. They're given where they lie in the gap and both charges keep the carrier on the defect, and don't show that it glows. A width is at half height, for a Gaussian. It takes one vibration along the line for all those in the cell, and so is narrower than they would give wherever soft and stiff ones both take part. A cross-section is for direct capture by many phonons alone, into one final structure, and is the coefficient over √(3kT/m), with the density-of-states mass. It leaves out capture through excited or hydrogen-like states, other vibrations, Auger capture and light, so a real one can be far larger. The carrier is taken to be in its band, though many oxides trap holes by themselves. A host's atom between the sites, with an empty site beside it, has sometimes just swung aside by about 1 Å, with its bonds whole. A small v is a vacancy.", "notes_with_values_in_HSE06_unless_they_name_another_method": ["In this host HSE06 traps a hole with no defect, about 0.12 eV from its band's edge. So a defect binds one only by as much as its level is deeper than that."], "band_gap_eV": {"HSE06": 2.6, "DD-r²SCAN": 3.52, "HISS": 3.55, "r²SCAN": 1.67}, "level_above_valence_band_eV": {"HSE06": 1.27, "DD-r²SCAN": 1.79, "HISS": 1.79, "r²SCAN": 0.48}, "distance_between_the_minima_u½Å": {"HSE06": 3.71, "DD-r²SCAN": 3.68, "HISS": 3.7, "r²SCAN": 3.52}, "longest_move_of_an_atom_Å": {"HSE06": 0.25, "DD-r²SCAN": 0.25, "HISS": 0.27, "r²SCAN": 0.2}, "part_of_each_relaxation_energy_from_ions_beyond_the_cell_eV": 0.22, "states": [{"charge": 3, "net_spin_μB": 2, "structure_in_HSE06": "One N lies 0.92 Å from a 4-fold site of O, with 1 O at 1.25 Å and 1 In at 2.31 Å. Of the host's other atoms, these have drawn apart: In–O from 2.23 to 3.20 Å.", "relaxation_energy_eV": {"HSE06": 1.28, "DD-r²SCAN": 1.36, "HISS": 1.45, "r²SCAN": 1.01}, "phonon_energy_meV": {"HSE06": 26, "DD-r²SCAN": 28, "HISS": 28, "r²SCAN": 26}, "Huang_Rhys_factor": {"HSE06": 43.0, "DD-r²SCAN": 45.0, "HISS": 48.0, "r²SCAN": 34.0}}, {"charge": 2, "net_spin_μB": 1, "structure_in_HSE06": "One N lies 0.77 Å from a 4-fold site of O, with 1 O at 1.38 Å and 3 In at 2.30 to 2.32 Å. Of the host's other atoms, these have drawn apart: In–O from 2.23 to 3.29 Å.", "relaxation_is_a_rough_one_from_an_extended_curve_in": "HSE06 and r²SCAN", "relaxation_energy_eV": {"HSE06": 1.4, "DD-r²SCAN": 1.46, "HISS": 1.54, "r²SCAN": 1.23}, "phonon_energy_meV": {"HSE06": 28, "DD-r²SCAN": 29, "HISS": 30, "r²SCAN": 27}, "Huang_Rhys_factor": {"HSE06": 45.0, "DD-r²SCAN": 46.0, "HISS": 47.0, "r²SCAN": 41.0}}], "electron_capture": {"reaction": "N_O(+3) + e⁻ → N_O(+2)", "centre": "attractive", "energy_released_eV": {"HSE06": 1.34, "DD-r²SCAN": 1.73, "HISS": 1.75, "r²SCAN": 1.19}, "barrier_rests_on_an_extended_curve_in": "HSE06, DD-r²SCAN, HISS and r²SCAN", "barrier_on_the_curves_eV": {"HSE06": 0.0, "DD-r²SCAN": 0.01, "HISS": 0.01, "r²SCAN": 0.0}, "Marcus's_barrier_eV": {"HSE06": 0.0, "DD-r²SCAN": 0.02, "HISS": 0.01, "r²SCAN": 0.0}, "emitted_light_eV": {"DD-r²SCAN": 0.28, "HISS": 0.22}, "absorbed_light_that_frees_the_carrier_eV": {"DD-r²SCAN": 3.1, "HISS": 3.21}, "direct_multiphonon_cross_section_at_300_K_cm²": {"HSE06": 1.5e-14, "DD-r²SCAN": 1.2e-14, "HISS": 1.3e-14, "r²SCAN": 1.5e-14}, "its_range_among_the_hybrids_in_decades": 0.1, "in_HSE06": {"coupling_eV_per_u½Å": 0.007, "coupling_taken_at": "N_O(+2)", "Sommerfeld_factor_at_300_K": 22.0, "coefficient_at_300_K_cm³_per_s": 3.8e-07, "cross_section_cm²": {"150 K": 3.8e-14, "450 K": 8.7e-15}, "its_activation_energy_near_300_K_eV": -0.04}}, "hole_capture": {"reaction": "N_O(+2) + h⁺ → N_O(+3)", "centre": "repulsive", "energy_released_eV": {"HSE06": 1.27, "DD-r²SCAN": 1.79, "HISS": 1.79, "r²SCAN": 0.48}, "barrier_on_the_curves_eV": {"HSE06": 0.0, "DD-r²SCAN": 0.04, "HISS": 0.02, "r²SCAN": 0.09}, "Marcus's_barrier_eV": {"HSE06": 0.0, "DD-r²SCAN": 0.02, "HISS": 0.02, "r²SCAN": 0.09}, "emitted_light_eV": {"DD-r²SCAN": 0.42, "HISS": 0.34}, "absorbed_light_that_frees_the_carrier_eV": {"DD-r²SCAN": 3.24, "HISS": 3.33}, "no_cross_section": "No usable electron–phonon coupling was obtained."}, "agreement_between_methods": {"the_level_lies": {"in the gap's lower half": "HSE06 and r²SCAN", "in the gap's upper half": "DD-r²SCAN and HISS"}, "the_lower_barrier_on_the_curves_is": {"neither, within 0.05 eV or both too high": "HSE06, DD-r²SCAN and HISS", "the electron's": "r²SCAN"}, "the_electron's_capture_is": {"not inverted": "HSE06 and r²SCAN", "inverted": "DD-r²SCAN and HISS"}, "the_hole's_capture_is": {"not inverted": "HSE06 and r²SCAN", "inverted": "DD-r²SCAN and HISS"}, "range_of_λ_among_the_hybrids_as_percent_of_its_mean": 11}, "atoms_in_HSE06": {"orbital_that_takes_the_carrier": "By Löwdin's projections at x = 0.5 and one k-point, which can make like atoms differ, it has 52% on N1 (mostly p) and 22% on O1 (mostly p), and 1% on the half of the atoms that is furthest from the defect.", "bonds_and_near_distances_that_change_most_Å_from_+3_to_+2": ["In3–N1 2.629 → 2.323", "In2–N1 2.595 → 2.301", "O1–In1 2.375 → 2.208", "O1–N1 1.250 → 1.380", "In4–O1 2.557 → 2.477", "O1–In5 2.585 → 2.521"], "columns": "atom | place at x = 0, in Å from the defect's middle | move to x = 1, in Å | moments at x = 0 and 1, in μB | Bader charges likewise", "nearest_atoms": ["N1 | 0.00 0.00 0.00 | 0.14 0.15 0.14 | 1.08 0.56 | -0.15 -0.57", "O1 | -0.85 -0.92 0.04 | 0.06 0.05 0.05 | 0.60 0.26 | -0.67 -0.81", "In1 | -0.38 -0.41 -2.24 | -0.01 -0.01 0.20 | 0.06 0.04 | 1.93 1.95", "In2 | -0.44 2.22 1.27 | -0.03 -0.11 -0.09 | 0.04 0.01 | 1.95 1.94", "In3 | 2.28 -0.18 1.30 | -0.10 0.01 -0.08 | 0.04 0.01 | 1.95 1.94", "In4 | -0.35 -3.09 1.29 | 0.03 0.08 -0.05 | 0.02 0.00 | 1.96 1.97", "In5 | -3.08 -0.67 1.31 | 0.07 -0.01 -0.05 | 0.01 0.00 | 1.96 1.96"]}, "curves_in_HSE06": {"columns": "x | Q in u½Å | the cell's energy in eV above its own minimum, of N_O(+3) | of N_O(+2). Brackets mark a point that the curve leaves out, as one charge's electrons are changing their state there or before it, and a dash one that wasn't obtained.", "points": ["-1.46 | -5.41 | 2.611 | –", "-1.08 | -4.02 | 1.410 | –", "-0.72 | -2.67 | 0.608 | –", "-0.36 | -1.32 | 0.146 | (1.335)", "0.00 | 0.00 | 0.000 | (1.149)", "0.25 | 0.93 | 0.070 | 0.676", "0.50 | 1.85 | 0.274 | 0.308", "0.75 | 2.78 | 0.606 | 0.079", "1.00 | 3.71 | 1.055 | 0.000", "1.33 | 4.95 | 1.802 | 0.152", "1.66 | 6.16 | (2.474) | 0.615", "1.98 | 7.35 | – | 1.414", "2.31 | 8.57 | – | 2.613"]}, "host_crystal": {"primitive_cell_Å": ["5.0785 5.0785 5.0785", "5.0785 -5.0785 -5.0785", "-5.0785 5.0785 -5.0785"], "supercell_matrix": [[-1, 1, 0], [-1, -1, -2], [-1, -2, -1]], "nearest_image_Å": 14.4, "means_over_directions_in_r²SCAN": {"optical_permittivity": 4.31, "static_permittivity": 10.5, "mean_longitudinal_optical_phonon_meV": 70}, "masses_of_one_band_and_valley_in_HSE06": {"electron": {"density_of_states": 0.22, "harmonic_mean": 0.22}, "hole": {"density_of_states": 5.0, "harmonic_mean": 4.4}}}, "run_times": ["HSE06 relaxation and search for lower electronic states in our DFT code, 3 runs (160 atoms): 30 to 51 s each on one H100.", "HSE06 in our DFT code: both charges' relaxations, the points of both curves, and the searches for lower electronic states (160 atoms): 285 s on one H100.", "HSE06 relaxation of the perfect supercell, and band edges in the primitive cell, in our DFT code (160 atoms): 18 s on one H200.", "HSE06 electron–phonon couplings with the band edges in our DFT code (160 atoms): 173 s on one H100.", "DD-r²SCAN in our DFT code: both charges' relaxations, the points of both curves, and the searches for lower electronic states (160 atoms): 378 s on one H100.", "DD-r²SCAN relaxation of the perfect supercell, and band edges in the primitive cell, in our DFT code (160 atoms): 17 s on one H100.", "HISS in our DFT code: both charges' relaxations, the points of both curves, and the searches for lower electronic states (160 atoms): 315 s on one H100.", "HISS relaxation of the perfect supercell, and band edges in the primitive cell, in our DFT code (160 atoms): 38 s on one H200.", "r²SCAN in our DFT code: both charges' relaxations, the points of both curves, and the searches for lower electronic states (160 atoms): 960 s on 32 vCPUs (AMD EPYC).", "r²SCAN relaxation of the perfect supercell, and band edges in the primitive cell, in our DFT code (160 atoms): 28 s on 32 vCPUs (AMD EPYC)."]}